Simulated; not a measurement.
{"formula": "La3SnTe2", "space_group": "Immm", "property": "electron–phonon coupling and superconductivity", "method": {"name": "Harmonic phonons and their coupling to the electrons by linear response in r²SCAN, without spin–orbit coupling, and then the isotropic Eliashberg equations, with an assumed μ* of 0.13, the conventional value (arXiv:cond-mat/9604124), which we take at the phonons' root mean square energy", "program": "dft", "known_error": "In our tests on 39 superconductors it gave 0.3 to 5.5 times the measured transition temperature, and typically 1.3 times, on 20 its λ was typically 1.5 times the value inferred from experiment, and a few metals that hardly superconduct, or don't, got transitions of up to 12 K."}, "notes": ["The mesh of phonons stands for a supercell 14 Å wide. The electrons' smearing of 0.4 eV, with which the phonons were calculated, can hide a weak charge-density wave. For the sums over the Fermi surface, the phonons and their coupling were interpolated onto a much denser mesh.", "A transition temperature of zero means that none was found down to 0.1 K."], "caution": "Some of these results are doubtful; see the notes after them.", "structure": {"cell": {"a": 4.619, "b": 6.492, "c": 13.804}, "sites": [["La", "2a", 0, 0, 0], ["La", "4i", 0, 0, 0.3389], ["Sn", "2d", 0.5, 0, 0.5], ["Te", "4j", 0.5, 0, 0.168]], "relaxed_in": "r²SCAN+rVV10", "starting_structure": "a calculated one from the Alexandria database"}, "values": {"electron_phonon_coupling_lambda": 0.2, "lambda_by_the_element_that_moves": {"La": 0.1, "Sn": 0.03, "Te": 0.07}, "three_lowest_branches_share_of_lambda_percent": 13, "most_strongly_coupled_share_of_the_zone_that_gives_half_of_lambda_percent": 43, "superconducting_temperature_K": 0.0, "superconducting_temperature_at_other_mu_star_K": {"0.10": 0, "0.16": 0}, "superconducting_temperature_anisotropic_K": 0.0, "sommerfeld_coefficient_with_phonon_enhancement_mJ_per_K2_per_mol_of_formula_units": 6.4, "states_of_both_spins_at_fermi_level_per_eV_per_atom": 0.37, "plasma_energy_eV": 3.2, "root_mean_square_fermi_speed_1e6_m_per_s": 0.6, "coupling_weighted_logarithmic_mean_phonon_energy_meV": 12, "coupling_weighted_root_mean_square_phonon_energy_meV": 13, "lambda_times_mean_square_phonon_energy_meV2": 35, "phonon_energy_below_which_half_of_lambda_lies_meV": 14, "highest_phonon_energy_meV": 18}, "ground_state": {"method": "r²SCAN+rVV10", "program": "dft", "energy_above_hull_meV_per_atom": 0, "magnetic_order": "none"}, "notes_on_the_results": {"notes": ["The values aren't for the structure given, but for the one to which it relaxes again in r²SCAN without dispersion forces, where its volume is 1.6% larger.", "With an eighth of the points on the mesh for the Fermi surface, λ comes out 2% lower. The full mesh's density of states is within 3% of the converged one. The phonons' own mesh wasn't refined. The phonons were calculated directly at none of the wavevectors that would double the primitive cell, so an instability there could be missed."]}, "run_times": {"this_property": ["r²SCAN single point (6 atoms, 48 k-points): 11 s on 4 vCPUs (Intel Xeon).", "r²SCAN relaxation (6 atoms, 192 k-points, 5 steps): 29 s on 4 vCPUs (Intel Xeon).", "r²SCAN relaxation (6 atoms, 432 k-points, 4 steps): 30 s on 16 vCPUs (Intel Xeon).", "r²SCAN DFPT electron–phonon coupling with its ground state, Boltzmann resistivity and Eliashberg equations (6 atoms, 72 k-points, 9-point q-mesh, 1,944-point fine k- and q-mesh): 72 min on 16 vCPUs (Intel Xeon).", "Together these used 19 vCPU-hours."]}}